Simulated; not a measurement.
{"formula": "CaMg11Al", "space_group": "C2/m", "property": "relaxed structure and formation energy", "method": {"name": "r²SCAN", "program": "dft", "known_error": "On alloys and other crystals with few anions or none in our tests, it missed measured formation enthalpies by 0.05 eV per atom and volumes by 1.5% on average. Its competing phases and elements may have used any of our builds. Put on one zero, their energies agreed within 0.13 meV per atom in nine of ten, but about one magnetic run in fifty ended in another state."}, "notes": ["A learned potential took the relaxation's first steps, and DFT finished it. No distortion of lower symmetry was looked for, except any that an order of spins or orbitals brings, so the crystal may be unstable against one.", "The hull is built from a list of measured and predicted phases of these elements, in the same method. Most of those were relaxed by a learned potential and then loosely by DFT, which in a few left the potential's cell as it was.", "The states at the Fermi level are averaged over about 0.1 eV.", "A label such as Mg1 counts that element's sites, in the structure's order.", "The formation energy is relative to fcc Ca, hcp Mg and fcc Al.", "Our list of phases has no other structure of this formula, so none was compared."], "structure": {"cell": {"a": 5.819, "b": 14.532, "c": 7.763, "beta": 111.2}, "sites": [["Ca", "2a", 0, 0, 0], ["Mg", "2c", 0, 0, 0.5], ["Mg", "4e", 0.25, 0.25, 0], ["Mg", "8j", 0.1045, 0.394, 0.2181], ["Mg", "8j", 0.1779, 0.1744, 0.3564], ["Al", "2d", 0, 0.5, 0.5]], "relaxed_in": "r²SCAN", "before_relaxation": {"source": "a calculated one from the Alexandria database", "space_group": "C2/m", "cell": {"a": 5.89, "b": 14.52, "c": 7.777, "beta": 111.21}, "sites": [["Ca", "2a", 0, 0, 0], ["Mg", "2c", 0, 0, 0.5], ["Mg", "4e", 0.25, 0.25, 0], ["Mg", "8j", 0.1049, 0.3943, 0.2182], ["Mg", "8j", 0.1797, 0.1739, 0.3573], ["Al", "2d", 0, 0.5, 0.5]]}}, "values": {"formation_energy_eV_per_atom": -0.028, "energy_above_hull_meV_per_atom": 29, "cohesive_energy_eV_per_atom": 1.91, "band_gap_eV": 0.0, "states_at_fermi_level_per_eV_per_atom": 0.39, "unenhanced_sommerfeld_coefficient_mJ_per_K2_per_mol_of_atoms": 0.92, "density_g_per_cm3": 1.81, "volume_Å3_per_atom": 23.54, "magnetic_order": "none", "dimensions_of_bonding": 3, "is_polar": false, "nearest_neighbours_Å": {"Mg–Al": 2.91, "Mg–Mg": 2.91, "Ca–Mg": 3.62}, "neighbours": {"Ca": "18 Mg at 3.62 to 3.91 Å and 2 Al at 3.92 Å", "Mg1": "2 Al at 2.91 Å, 8 Mg (4 at 2.97 and 4 at 3.09 Å) and 2 Ca at 3.88 Å [icosahedron]", "Mg2": "10 Mg at 2.91 to 3.17 Å and 2 Ca at 3.91 Å [icosahedron]", "Mg3": "1 Al at 2.91 Å, 9 Mg at 2.97 to 3.35 Å and 2 Ca at 3.65 Å [distorted icosahedron]", "Mg4": "12 Mg at 3.02 to 3.65 Å, 1 Al at 3.11 Å and 1 Ca at 3.62 Å", "Al": "10 Mg (6 at 2.91 and 4 at 3.11 Å)"}, "lowest_mixture_of_other_formulas": [{"formula": "Mg", "share_of_atoms": 0.769}, {"formula": "CaAl2", "space_group": "Fd-3m", "share_of_atoms": 0.115, "formation_energy_eV_per_atom": -0.363, "structure_is_from": "the Materials Project"}, {"formula": "CaMg2", "space_group": "P6_3/mmc", "share_of_atoms": 0.115, "formation_energy_eV_per_atom": -0.131, "structure_is_from": "the Materials Project"}], "energy_above_that_mixture_meV_per_atom": 29}, "notes_on_the_results": {"notes": ["The relaxed crystal is itself among the listed phases, one from Alexandria.", "No moments survive from a start with parallel spins."]}, "run_times": {"relaxation_and_ground_state": ["The learned potential PET-MAD, first guess at the structure, which DFT may not use (13 atoms): 9 s on 4 vCPUs (AMD EPYC).", "r²SCAN single point, 2 runs (13 atoms): 13 s (120 k-points, light settings) and 16 s (36 k-points, spin-polarised) on 4 vCPUs (AMD EPYC).", "r²SCAN single point (13 atoms, 120 k-points, spin-polarised, light settings): 9 s on 16 vCPUs (AMD EPYC).", "r²SCAN relaxation, 2 runs (13 atoms): 13 s (160 k-points, 5 steps) and 17 s (375 k-points, 4 steps) on 16 vCPUs (AMD EPYC).", "r²SCAN single point with band energies (13 atoms, 192 k-points, bands at 243 k-points): 17 s on 16 vCPUs (AMD EPYC).", "Together these used 17 vCPU-minutes."]}}